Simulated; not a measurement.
{"material": "β-Al₀.₇₅In₀.₂₅GaO₃/β-Ga₂O₃ on β-Ga₂O₃(010)", "family": "junctions of β-Ga₂O₃'s alloys", "design": {"substrate": "beta-Ga2O3", "face": "010", "first": "beta-Al0.75In0.25GaO3", "second": "beta-Ga2O3"}, "junction": "β-Al₀.₇₅In₀.₂₅GaO₃/β-Ga₂O₃ on β-Ga₂O₃(010)", "structure": "β-gallia", "substrate": "β-Ga₂O₃", "face": "(010)", "method": {"program": "dft", "version": "0.2.0 for most permittivities and relaxations of superlattices", "settings": "PAW at 520 eV. Each layer is relaxed in r²SCAN as a strained bulk crystal. Its band edges are those of a dielectric-dependent hybrid, which is PBE0 with its share of exact exchange set once to the inverse of the layer's electronic permittivity in r²SCAN. r²SCAN adds the shifts from a finer k-mesh and from spin–orbit coupling. The potentials at the atoms of an r²SCAN superlattice line up the two layers, whose middles are held while the interfaces relax, and the barriers are the mean of its two interfaces'."}, "check_against_measurements": {"summary": "The barrier for electrons was compared with 10 measured junctions of β-(Al,Ga)₂O₃ on β-Ga₂O₃ (Bhuiyan et al., 2020, 2021 and 2023; Wakabayashi et al., 2018), each a valence offset from photoemission plus measured gaps, with up to 52% Al, which was rounded to eighths. Its mean error was 0.07 eV in a value and 0.12 eV in a change between two junctions, but nine of the ten come from one laboratory and are uncertain by 0.15 to 0.2 eV, and four are on (100), which isn't offered here since its calculated value depends by up to 0.2 eV on where the alloy's cell is cut. The barrier for holes, on which the type of alignment rests, failed its check, and the face's effect, alloys with In or more Al, other substrates and the gaps are unchecked.", "properties": {"barrier for electrons": {"bar": "met", "least_change_taken_as_resolved": "0.2 eV"}}, "failed": {"barrier for holes": "an error in a change of 0.133 eV, against a bar of 0.06 and 0.125 for predicting no change"}}, "warnings": "An alloy is one small ordered cell, the interfaces are undoped, and the atoms don't vibrate. Whether a layer could be grown, or would relax its strain, separate or take another structure, is untested.", "definitions": "The barrier for electrons is the second layer's conduction edge less the first's, and that for holes is the first's valence edge less the second's. Of the four methods, the last is the result, and the only one that the check against measurements speaks of. The substrate only sets the lattice in the plane. Strain is positive under tension, against a lattice that in an alloy is interpolated linearly between calculated ones.", "barriers_from_the_first_layer_into_the_second_eV": {"r²SCAN": {"electrons": -0.489, "holes": 0.172}, "HSE06": {"electrons": -0.437, "holes": 0.161}, "dielectric-dependent hybrid": {"electrons": -0.518, "holes": 0.018}, "that hybrid with spin–orbit coupling": {"electrons": -0.518, "holes": 0.018}}, "calculated_alignment": "between straddling and staggered, as one barrier is under 0.1 eV", "layers": [{"material": "β-Al₀.₇₅In₀.₂₅GaO₃", "is_an_ordered_model_of_an_alloy": true, "strains_along_the_cell_vectors_in_the_plane_percent": [0.33, -0.11], "principal_strains_in_the_plane_percent": [-0.4, 0.45], "strain_along_the_growth_percent": -0.47, "mean_bonds_A": {"In–O": 2.131, "Al–O": 1.947, "Ga–O in tetrahedra": 1.845}, "electronic_permittivity_r2scan": 3.49, "share_of_exact_exchange": 0.286, "orbitals_of_the_edges_r2scan": {"valence": {"O 2p": 0.982, "Ga 3d": 0.01}, "conduction": {"O 2s": 0.293, "O 2p": 0.073, "In 5s": 0.152, "Al 3s": 0.122, "Ga 4s": 0.344, "Ga 4p": 0.009}}, "gap_eV": {"r²SCAN": 3.34, "HSE06": 4.446, "dielectric-dependent hybrid": 5.54, "that hybrid with spin–orbit coupling": 5.541}, "structure_before_relaxing_A": {"symbols": ["O", "O", "O", "O", "O", "O", "O", "O", "O", "O", "O", "O", "In", "Al", "Al", "Al", "Ga", "Ga", "Ga", "Ga"], "cell": [[5.809, 0.0, 0.0], [-2.925066, 11.899769, 0.0], [0.0, 0.0, 3.036584]], "positions": [[0.156354, 1.963462, 0.0], [2.764431, 2.05866, 0.0], [0.04208, 5.902285, 0.0], [2.841854, 5.997484, 0.0], [0.119503, 9.841109, 0.0], [2.72758, 9.936307, 0.0], [4.304387, 0.047599, 1.518292], [1.582036, 3.891225, 1.518292], [4.190113, 3.986423, 1.518292], [-1.306179, 7.913346, 1.518292], [1.301898, 8.008545, 1.518292], [-1.420453, 11.85217, 1.518292], [2.990452, 4.045922, 0.0], [-0.106518, 7.853848, 0.0], [1.356015, 1.903963, 1.518292], [1.527919, 9.995806, 1.518292], [4.354899, 1.070979, 0.0], [-1.470965, 10.82879, 0.0], [-0.008432, 4.878905, 1.518292], [2.892366, 7.020864, 1.518292]]}, "structure_after_relaxing_A": {"symbols": ["O", "O", "O", "O", "O", "O", "O", "O", "O", "O", "O", "O", "In", "Al", "Al", "Al", "Ga", "Ga", "Ga", "Ga"], "cell": [[5.809, 0.0, 0.0], [-2.925066, 11.899769, 0.0], [0.0, 0.0, 3.022739]], "positions": [[0.15985, 1.788533, 0.0], [2.67447, 1.894332, 0.0], [0.103557, 6.046515, 0.0], [2.884004, 6.193272, 0.0], [0.131325, 9.831869, 0.0], [2.664184, 9.924604, 0.0], [4.281966, -0.064807, 1.511369], [1.447358, 3.770588, 1.511369], [4.373419, 3.959601, 1.511369], [-1.195848, 7.972576, 1.511369], [1.287106, 8.108012, 1.511369], [-1.465964, 11.813845, 1.511369], [2.966669, 4.07, 0.0], [-0.04586, 7.923644, 0.0], [1.293832, 1.773036, 1.511369], [1.485024, 10.006735, 1.511369], [4.314647, 0.98351, 0.0], [-1.50261, 10.774258, 0.0], [0.042886, 4.99252, 1.511369], [2.939327, 7.235049, 1.511369]]}}, {"material": "β-Ga₂O₃", "is_an_ordered_model_of_an_alloy": false, "strains_along_the_cell_vectors_in_the_plane_percent": [0.0, 0.0], "principal_strains_in_the_plane_percent": [0.0, 0.0], "strain_along_the_growth_percent": -0.0, "mean_bonds_A": {"Ga–O": 1.998, "Ga–O in tetrahedra": 1.844}, "electronic_permittivity_r2scan": 3.77, "share_of_exact_exchange": 0.265, "orbitals_of_the_edges_r2scan": {"valence": {"O 2p": 0.986, "Ga 4p": 0.005, "Ga 3d": 0.007}, "conduction": {"O 2s": 0.318, "O 2p": 0.009, "Ga 4s": 0.66, "Ga 4p": 0.012}}, "gap_eV": {"r²SCAN": 3.023, "HSE06": 4.17, "dielectric-dependent hybrid": 5.04, "that hybrid with spin–orbit coupling": 5.041}, "structure_before_relaxing_A": {"symbols": ["O", "O", "O", "O", "O", "O", "O", "O", "O", "O", "O", "O", "Ga", "Ga", "Ga", "Ga", "Ga", "Ga", "Ga", "Ga"], "cell": [[5.809, 0.0, 0.0], [-2.925066, 11.899769, 0.0], [0.0, 0.0, 3.039]], "positions": [[0.156354, 1.963462, 0.0], [2.764431, 2.05866, 0.0], [0.04208, 5.902285, 0.0], [2.841854, 5.997484, 0.0], [0.119503, 9.841109, 0.0], [2.72758, 9.936307, 0.0], [4.304387, 0.047599, 1.5195], [1.582036, 3.891225, 1.5195], [4.190113, 3.986423, 1.5195], [-1.306179, 7.913346, 1.5195], [1.301898, 8.008545, 1.5195], [-1.420453, 11.85217, 1.5195], [2.990452, 4.045922, 0.0], [-0.106518, 7.853848, 0.0], [1.356015, 1.903963, 1.5195], [1.527919, 9.995806, 1.5195], [4.354899, 1.070979, 0.0], [-1.470965, 10.82879, 0.0], [-0.008432, 4.878905, 1.5195], [2.892366, 7.020864, 1.5195]]}, "structure_after_relaxing_A": {"symbols": ["O", "O", "O", "O", "O", "O", "O", "O", "O", "O", "O", "O", "Ga", "Ga", "Ga", "Ga", "Ga", "Ga", "Ga", "Ga"], "cell": [[5.809, 0.0, 0.0], [-2.925066, 11.899769, 0.0], [0.0, 0.0, 3.038931]], "positions": [[0.15384, 1.95406, 0.0], [2.766487, 2.062662, 0.0], [0.036774, 5.905395, 0.0], [2.84716, 5.994374, 0.0], [0.117447, 9.837107, 0.0], [2.730094, 9.945709, 0.0], [4.309693, 0.04449, 1.519465], [1.57998, 3.887223, 1.519465], [4.192627, 3.995825, 1.519465], [-1.308693, 7.903944, 1.519465], [1.303954, 8.012546, 1.519465], [-1.425759, 11.855279, 1.519465], [2.983887, 4.061075, 0.0], [-0.099953, 7.838694, 0.0], [1.36258, 1.88881, 1.519465], [1.521354, 10.01096, 1.519465], [4.352297, 1.077577, 0.0], [-1.468363, 10.822192, 0.0], [-0.00583, 4.872308, 1.519465], [2.889764, 7.027461, 1.519465]]}}], "superlattice": {"thicknesses_A": {"β-Al₀.₇₅In₀.₂₅GaO₃": 10.6, "β-Ga₂O₃": 10.6}, "atoms_held": [2, 5, 9, 12, 16, 19, 22, 25, 29, 32, 36, 39, 44, 47, 50, 53, 58, 61, 64, 67, 71, 74, 78, 81, 85, 88, 93, 96, 100, 103, 107, 110, 113, 116, 121, 124, 127, 130, 135, 138], "structure_before_relaxing_A": {"symbols": ["O", "O", "O", "O", "O", "O", "O", "O", "O", "O", "O", "O", "O", "O", "O", "O", "O", "O", "O", "O", "O", "O", "O", "O", "O", "O", "O", "O", "O", "O", "O", "O", "O", "O", "O", "O", "O", "O", "O", "O", "O", "O", "In", "In", "In", "In", "Al", "Al", "Al", "Al", "Al", "Al", "Al", "Al", "Al", "Al", "Ga", "Ga", "Ga", "Ga", "Ga", "Ga", "Ga", "Ga", "Ga", "Ga", "Ga", "Ga", "Ga", "Ga", "O", "O", "O", "O", "O", "O", "O", "O", "O", "O", "O", "O", "O", "O", "O", "O", "O", "O", "O", "O", "O", "O", "O", "O", "O", "O", "O", "O", "O", "O", "O", "O", "O", "O", "O", "O", "O", "O", "O", "O", "O", "O", "Ga", "Ga", "Ga", "Ga", "Ga", "Ga", "Ga", "Ga", "Ga", "Ga", "Ga", "Ga", "Ga", "Ga", "Ga", "Ga", "Ga", "Ga", "Ga", "Ga", "Ga", "Ga", "Ga", "Ga", "Ga", "Ga", "Ga", "Ga"], "cell": [[5.809, 0.0, 0.0], [-2.925066, 11.899769, 0.0], [0.0, 0.0, 21.215845]], "positions": [[0.15985, 1.788533, 0.0], [0.15985, 1.788533, 3.022739], [0.15985, 1.788533, 6.045478], [0.15985, 1.788533, 9.068217], [2.67447, 1.894332, 3.022739], [2.67447, 1.894332, 6.045478], [2.67447, 1.894332, 9.068217], [0.103557, 6.046515, 0.0], [0.103557, 6.046515, 3.022739], [0.103557, 6.046515, 6.045478], [0.103557, 6.046515, 9.068217], [2.884004, 6.193272, 3.022739], [2.884004, 6.193272, 6.045478], [2.884004, 6.193272, 9.068217], [0.131325, 9.831869, 0.0], [0.131325, 9.831869, 3.022739], [0.131325, 9.831869, 6.045478], [0.131325, 9.831869, 9.068217], [2.664184, 9.924604, 3.022739], [2.664184, 9.924604, 6.045478], [2.664184, 9.924604, 9.068217], [1.3569, 11.834962, 1.511369], [1.3569, 11.834962, 4.534108], [1.3569, 11.834962, 7.556847], [1.447358, 3.770588, 1.511369], [1.447358, 3.770588, 4.534108], [1.447358, 3.770588, 7.556847], [1.447358, 3.770588, 10.579586], [4.373419, 3.959601, 1.511369], [4.373419, 3.959601, 4.534108], [4.373419, 3.959601, 7.556847], [-1.195848, 7.972576, 1.511369], [-1.195848, 7.972576, 4.534108], [-1.195848, 7.972576, 7.556847], [-1.195848, 7.972576, 10.579586], [1.287106, 8.108012, 1.511369], [1.287106, 8.108012, 4.534108], [1.287106, 8.108012, 7.556847], [-1.465964, 11.813845, 1.511369], [-1.465964, 11.813845, 4.534108], [-1.465964, 11.813845, 7.556847], [-1.465964, 11.813845, 10.579586], [2.966669, 4.07, 0.0], [2.966669, 4.07, 3.022739], [2.966669, 4.07, 6.045478], [2.966669, 4.07, 9.068217], [-0.04586, 7.923644, 3.022739], [-0.04586, 7.923644, 6.045478], [-0.04586, 7.923644, 9.068217], [1.293832, 1.773036, 1.511369], [1.293832, 1.773036, 4.534108], [1.293832, 1.773036, 7.556847], [1.485024, 10.006735, 1.511369], [1.485024, 10.006735, 4.534108], [1.485024, 10.006735, 7.556847], [1.485024, 10.006735, 10.579586], [4.314647, 0.98351, 0.0], [4.314647, 0.98351, 3.022739], [4.314647, 0.98351, 6.045478], [4.314647, 0.98351, 9.068217], [-1.50261, 10.774258, 3.022739], [-1.50261, 10.774258, 6.045478], [-1.50261, 10.774258, 9.068217], [0.042886, 4.99252, 1.511369], [0.042886, 4.99252, 4.534108], [0.042886, 4.99252, 7.556847], [2.939327, 7.235049, 1.511369], [2.939327, 7.235049, 4.534108], [2.939327, 7.235049, 7.556847], [2.939327, 7.235049, 10.579586], [0.15384, 1.95406, 12.099052], [0.15384, 1.95406, 15.137983], [0.15384, 1.95406, 18.176914], [2.766487, 2.062662, 12.099052], [2.766487, 2.062662, 15.137983], [2.766487, 2.062662, 18.176914], [2.766487, 2.062662, 0.0], [0.036774, 5.905395, 12.099052], [0.036774, 5.905395, 15.137983], [0.036774, 5.905395, 18.176914], [2.84716, 5.994374, 12.099052], [2.84716, 5.994374, 15.137983], [2.84716, 5.994374, 18.176914], [2.84716, 5.994374, 0.0], [0.117447, 9.837107, 12.099052], [0.117447, 9.837107, 15.137983], [0.117447, 9.837107, 18.176914], [2.730094, 9.945709, 12.099052], [2.730094, 9.945709, 15.137983], [2.730094, 9.945709, 18.176914], [2.730094, 9.945709, 0.0], [4.309693, 0.04449, 10.579586], [4.309693, 0.04449, 13.618517], [4.309693, 0.04449, 16.657448], [4.309693, 0.04449, 19.696379], [1.57998, 3.887223, 13.618517], [1.57998, 3.887223, 16.657448], [1.57998, 3.887223, 19.696379], [4.192627, 3.995825, 10.579586], [4.192627, 3.995825, 13.618517], [4.192627, 3.995825, 16.657448], [4.192627, 3.995825, 19.696379], [-1.308693, 7.903944, 13.618517], [-1.308693, 7.903944, 16.657448], [-1.308693, 7.903944, 19.696379], [1.303954, 8.012546, 10.579586], [1.303954, 8.012546, 13.618517], [1.303954, 8.012546, 16.657448], [1.303954, 8.012546, 19.696379], [-1.425759, 11.855279, 13.618517], [-1.425759, 11.855279, 16.657448], [-1.425759, 11.855279, 19.696379], [2.983887, 4.061075, 12.099052], [2.983887, 4.061075, 15.137983], [2.983887, 4.061075, 18.176914], [-0.099953, 7.838694, 12.099052], [-0.099953, 7.838694, 15.137983], [-0.099953, 7.838694, 18.176914], [-0.099953, 7.838694, 0.0], [1.36258, 1.88881, 10.579586], [1.36258, 1.88881, 13.618517], [1.36258, 1.88881, 16.657448], [1.36258, 1.88881, 19.696379], [1.521354, 10.01096, 13.618517], [1.521354, 10.01096, 16.657448], [1.521354, 10.01096, 19.696379], [4.352297, 1.077577, 12.099052], [4.352297, 1.077577, 15.137983], [4.352297, 1.077577, 18.176914], [-1.468363, 10.822192, 12.099052], [-1.468363, 10.822192, 15.137983], [-1.468363, 10.822192, 18.176914], [-1.468363, 10.822192, 0.0], [-0.00583, 4.872308, 10.579586], [-0.00583, 4.872308, 13.618517], [-0.00583, 4.872308, 16.657448], [-0.00583, 4.872308, 19.696379], [2.889764, 7.027461, 13.618517], [2.889764, 7.027461, 16.657448], [2.889764, 7.027461, 19.696379]]}, "structure_after_relaxing_A": {"symbols": ["O", "O", "O", "O", "O", "O", "O", "O", "O", "O", "O", "O", "O", "O", "O", "O", "O", "O", "O", "O", "O", "O", "O", "O", "O", "O", "O", "O", "O", "O", "O", "O", "O", "O", "O", "O", "O", "O", "O", "O", "O", "O", "In", "In", "In", "In", "Al", "Al", "Al", "Al", "Al", "Al", "Al", "Al", "Al", "Al", "Ga", "Ga", "Ga", "Ga", "Ga", "Ga", "Ga", "Ga", "Ga", "Ga", "Ga", "Ga", "Ga", "Ga", "O", "O", "O", "O", "O", "O", "O", "O", "O", "O", "O", "O", "O", "O", "O", "O", "O", "O", "O", "O", "O", "O", "O", "O", "O", "O", "O", "O", "O", "O", "O", "O", "O", "O", "O", "O", "O", "O", "O", "O", "O", "O", "Ga", "Ga", "Ga", "Ga", "Ga", "Ga", "Ga", "Ga", "Ga", "Ga", "Ga", "Ga", "Ga", "Ga", "Ga", "Ga", "Ga", "Ga", "Ga", "Ga", "Ga", "Ga", "Ga", "Ga", "Ga", "Ga", "Ga", "Ga"], "cell": [[5.809, 0.0, 0.0], [-2.925066, 11.899769, 0.0], [0.0, 0.0, 21.215845]], "positions": [[0.144535, 1.855993, 0.057969], [0.157943, 1.805088, 3.0363], [0.15985, 1.788533, 6.045478], [0.131098, 1.845567, 9.014207], [2.674181, 1.895601, 3.040597], [2.67447, 1.894332, 6.045478], [2.69679, 1.91252, 9.014645], [0.063298, 5.939419, -0.032284], [0.09689, 6.031583, 3.015005], [0.103557, 6.046515, 6.045478], [0.071491, 6.005708, 9.096129], [2.874476, 6.175989, 3.040743], [2.884004, 6.193272, 6.045478], [2.859349, 6.167434, 9.044815], [0.131088, 9.861208, 0.051805], [0.132395, 9.838951, 3.036062], [0.131325, 9.831869, 6.045478], [0.127962, 9.824538, 9.069375], [2.665921, 9.932876, 3.041703], [2.664184, 9.924604, 6.045478], [2.655744, 9.94778, 9.051906], [1.363041, 11.842423, 1.525883], [1.3569, 11.834962, 4.534108], [1.349854, 11.828305, 7.549875], [1.468117, 3.770869, 1.503949], [1.447358, 3.770588, 4.534108], [1.462617, 3.778354, 7.570449], [1.520704, 3.856131, 10.6871], [4.363697, 3.936108, 1.487919], [4.373419, 3.959601, 4.534108], [4.366914, 3.969785, 7.575593], [-1.227582, 7.969176, 1.582146], [-1.195848, 7.972576, 4.534108], [-1.195144, 7.964219, 7.553987], [-1.253385, 7.939668, 10.525287], [1.291662, 8.10383, 1.574308], [1.287106, 8.108012, 4.534108], [1.283933, 8.100005, 7.555112], [-1.465968, 11.838316, 1.527363], [-1.465964, 11.813845, 4.534108], [-1.468546, 11.820046, 7.556653], [-1.446637, 11.81059, 10.575778], [2.983278, 4.073178, -0.050993], [2.973511, 4.067065, 3.016186], [2.966669, 4.07, 6.045478], [2.989971, 4.069643, 9.11974], [-0.040069, 7.916017, 3.043785], [-0.04586, 7.923644, 6.045478], [-0.050536, 7.897614, 9.06187], [1.310282, 1.795961, 1.543824], [1.293832, 1.773036, 4.534108], [1.307881, 1.788202, 7.534574], [1.481845, 10.008856, 1.547417], [1.485024, 10.006735, 4.534108], [1.483018, 10.001137, 7.549749], [1.486006, 10.003889, 10.555369], [4.324799, 1.006252, 0.030927], [4.318014, 0.992487, 3.034051], [4.314647, 0.98351, 6.045478], [4.318322, 0.976084, 9.054274], [-1.501195, 10.775763, 3.026275], [-1.50261, 10.774258, 6.045478], [-1.501244, 10.769137, 9.060777], [0.043205, 4.952588, 1.519026], [0.042886, 4.99252, 4.534108], [0.050269, 4.984945, 7.559204], [2.921731, 7.21878, 1.533834], [2.939327, 7.235049, 4.534108], [2.93942, 7.228197, 7.556319], [2.906779, 7.141034, 10.591981], [0.136844, 1.886432, 12.100768], [0.15384, 1.95406, 15.137983], [0.152206, 1.908729, 18.174064], [2.754505, 2.039655, 12.099934], [2.766487, 2.062662, 15.137983], [2.751974, 2.043243, 18.179118], [2.694374, 1.915655, 0.060176], [0.064287, 5.966086, 12.13306], [0.036774, 5.905395, 15.137983], [0.057181, 5.949173, 18.145864], [2.858322, 6.031482, 12.074225], [2.84716, 5.994374, 15.137983], [2.854525, 6.011345, 18.195981], [2.868594, 6.175717, 0.029919], [0.128065, 9.849659, 12.05387], [0.117447, 9.837107, 15.137983], [0.121573, 9.849182, 18.165049], [2.688151, 9.929717, 12.029138], [2.730094, 9.945709, 15.137983], [2.727617, 9.927228, 18.18374], [2.694327, 9.92466, 0.078426], [4.292199, -0.03898, 10.588103], [4.301176, 0.029612, 13.627092], [4.309693, 0.04449, 16.657448], [4.303586, 0.028836, 19.693425], [1.575352, 3.885287, 13.623988], [1.57998, 3.887223, 16.657448], [1.526598, 3.850208, 19.595789], [4.283511, 3.980303, 10.750385], [4.195245, 4.008798, 13.643826], [4.192627, 3.995825, 16.657448], [4.274117, 3.95802, 19.536827], [-1.315544, 7.931771, 13.614043], [-1.308693, 7.903944, 16.657448], [-1.290798, 7.963157, 19.696147], [1.29852, 8.086817, 10.533189], [1.305547, 8.026137, 13.618127], [1.303954, 8.012546, 16.657448], [1.295582, 8.049557, 19.697056], [-1.437666, 11.827979, 13.606287], [-1.425759, 11.855279, 16.657448], [-1.451563, 11.804956, 19.702915], [2.97422, 4.059392, 12.153649], [2.983887, 4.061075, 15.137983], [2.969892, 4.052215, 18.130959], [-0.099345, 7.879727, 12.091218], [-0.099953, 7.838694, 15.137983], [-0.093422, 7.871013, 18.166754], [-0.088082, 7.881165, 0.010074], [1.305075, 1.830189, 10.564875], [1.354397, 1.863364, 13.60678], [1.36258, 1.88881, 16.657448], [1.312827, 1.827562, 19.714909], [1.52764, 10.009169, 13.605926], [1.521354, 10.01096, 16.657448], [1.526271, 10.0213, 19.718775], [4.323635, 1.033031, 12.087629], [4.352297, 1.077577, 15.137983], [4.336059, 1.070696, 18.17805], [-1.49513, 10.785962, 12.089674], [-1.468363, 10.822192, 15.137983], [-1.474693, 10.809849, 18.166855], [-1.492727, 10.796049, 0.022028], [0.013345, 4.948076, 10.615544], [-0.004771, 4.88401, 13.617657], [-0.00583, 4.872308, 16.657448], [0.006976, 4.914684, 19.648519], [2.890165, 7.035129, 13.617018], [2.889764, 7.027461, 16.657448], [2.90027, 7.112414, 19.675355]]}}, "run_times": ["r²SCAN relaxation of a strained layer in the DFT code, 2 runs (20 atoms): 43 to 59 s each on 16 vCPUs (AMD EPYC, Intel Xeon).", "r²SCAN bands and permittivity of a strained layer in the DFT code, 2 runs (20 atoms): 545 to 622 s each on 16 vCPUs (Intel Xeon).", "r²SCAN, HSE06, dielectric-dependent hybrid and spin–orbit levels of a strained layer in the DFT code, 2 runs (20 atoms): 74 to 78 s each on 16 vCPUs (AMD EPYC).", "r²SCAN relaxation of the superlattice (140 atoms): 485 s on 16 vCPUs (AMD EPYC)."]}